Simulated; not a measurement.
{"formula": "Ba6AgAu5", "space_group": "Immm", "property": "relaxed structure and formation energy", "method": {"name": "r²SCAN", "program": "dft", "known_error": "On alloys and other crystals with few anions or none in our tests, it missed measured formation enthalpies by 0.05 eV per atom and volumes by 1.5% on average. Its competing phases and elements may have used any of our builds. Put on one zero, their energies agreed within 0.13 meV per atom in nine of ten, but about one magnetic run in fifty ended in another state."}, "notes": ["A learned potential took the relaxation's first steps, and DFT finished it. No distortion of lower symmetry was looked for, except any that an order of spins or orbitals brings, so the crystal may be unstable against one.", "The values with spin–orbit coupling rest on a further run, with no atom moved. All the others leave it out.", "The hull is built from a list of measured and predicted phases of these elements, in the same method. Most of those were relaxed by a learned potential and then loosely by DFT, which in a few left the potential's cell as it was.", "In our tests the cohesive energies of 22 transition metals missed by 0.4 eV per atom on average, and a compound carries its elements' errors in proportion.", "The states at the Fermi level are averaged over about 0.1 eV.", "A label such as Ba1 counts that element's sites, in the structure's order.", "The formation energy is relative to bcc Ba, fcc Ag and fcc Au.", "Our list of phases has no other structure of this formula, so none was compared."], "structure": {"cell": {"a": 5.643, "b": 8.025, "c": 16.986}, "sites": [["Ba", "4g", 0, 0.2559, 0], ["Ba", "8l", 0, 0.2472, 0.3311], ["Ag", "2b", 0, 0.5, 0.5], ["Au", "2c", 0.5, 0.5, 0], ["Au", "4i", 0, 0, 0.1624], ["Au", "4j", 0.5, 0, 0.3327]], "relaxed_in": "r²SCAN", "before_relaxation": {"source": "a calculated one from the Alexandria database", "space_group": "Immm", "cell": {"a": 5.724, "b": 8.069, "c": 17.211}, "sites": [["Ba", "4g", 0, 0.2551, 0], ["Ba", "8l", 0, 0.2475, 0.3311], ["Ag", "2b", 0, 0.5, 0.5], ["Au", "2c", 0.5, 0.5, 0], ["Au", "4i", 0, 0, 0.1627], ["Au", "4j", 0.5, 0, 0.3332]]}}, "values": {"formation_energy_eV_per_atom": -0.673, "energy_above_hull_meV_per_atom": 30, "cohesive_energy_eV_per_atom": 3.36, "band_gap_eV": 0.0, "states_at_fermi_level_per_eV_per_atom": 0.87, "unenhanced_sommerfeld_coefficient_mJ_per_K2_per_mol_of_atoms": 2.05, "density_g_per_cm3": 8.27, "volume_Å3_per_atom": 32.05, "magnetic_order": "none", "formation_energy_with_spin_orbit_eV_per_atom": -0.666, "band_gap_with_spin_orbit_eV": 0.0, "states_at_fermi_level_with_spin_orbit_per_eV_per_atom": 0.81, "dimensions_of_bonding": 3, "is_polar": false, "nearest_neighbours_Å": {"Ba–Au": 3.44, "Ba–Ag": 3.49}, "neighbours": {"Ba1": "6 Au (4 at 3.44 and 2 at 3.45 Å), 2 Ag at 3.49 Å and 6 Ba (1 at 3.92, 4 at 4.02 and 1 at 4.11 Å)", "Ba2": "7 Au at 3.44 to 3.49 Å, 1 Ag at 3.51 Å and 6 Ba at 3.94 to 4.06 Å", "Ag": "8 Ba (4 at 3.49 and 4 at 3.51 Å)", "Au1": "8 Ba (4 at 3.44 and 4 at 3.49 Å)", "Au2": "8 Ba (2 at 3.44, 4 at 3.48 and 2 at 3.49 Å)", "Au3": "8 Ba (2 at 3.44 and 6 at 3.45 Å) [cube]"}, "shortest_distances_of_other_pairs_Å": {"Ag–Au": 3.95}, "lowest_mixture_of_other_formulas": [{"formula": "Ba4AgAu3", "space_group": "Pm", "share_of_atoms": 0.667, "formation_energy_eV_per_atom": -0.66, "structure_is_from": "OQMD"}, {"formula": "BaAu", "space_group": "Pnma", "share_of_atoms": 0.333, "formation_energy_eV_per_atom": -0.789, "structure_is_from": "the Materials Project"}], "energy_above_that_mixture_meV_per_atom": 30}, "notes_on_the_results": {"notes": ["No lower state came from starting with parallel or opposed spins."]}, "run_times": {"relaxation_and_ground_state": ["The learned potential PET-MAD, first guess at the structure, which DFT may not use (12 atoms): 10 s on 4 vCPUs (Intel Xeon).", "r²SCAN single point, 2 runs (12 atoms): 18 s (120 k-points, light settings) and 20 s (24 k-points, spin-polarised) on 4 vCPUs (Intel Xeon).", "r²SCAN single point, 9 runs: from 7 s (12 atoms, 120 k-points, spin-polarised, light settings) to 20 s (24 atoms, 60 k-points, spin-polarised, light settings) on 16 vCPUs, summing to 1.8 min.", "r²SCAN relaxation (12 atoms, 120 k-points, 4 steps): 11 s on 16 vCPUs (AMD EPYC).", "r²SCAN single point with band energies (12 atoms, 135 k-points, bands at 116 k-points): 15 s on 16 vCPUs (AMD EPYC).", "r²SCAN single point with density of states (12 atoms, 48 k-points, 384-point k-mesh for the density of states): 20 s on 16 vCPUs (Intel Xeon).", "r²SCAN+SOC single point with density of states (12 atoms, 48 k-points, 384-point k-mesh for the density of states): 37 s on 16 vCPUs (AMD EPYC).", "Together these used 54 vCPU-minutes."]}}